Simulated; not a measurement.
{"formula": "K2Pb2TeSe2", "space_group": "C2/m", "property": "electric field gradients and quadrupole couplings", "method": {"name": "r²SCAN+rVV10", "program": "dft", "known_error": "In our tests on 74 crystals, 83 quadrupole couplings of various elements lay typically 10% from the measured ones, and within 25% four times in five, though small ones can be far off."}, "notes": ["The gradients are for atoms at rest. Vzz is the tensor's principal value of largest size. A coupling is the size of eQVzz/h, for the isotope's tabulated quadrupole moment Q (Stone, IAEA, INDC(NDS)-0833, 2021).", "Spin–orbit coupling is left out, which can move the gradients at and beside Pb and Te. In our tests it moved some heavy elements' by next to nothing, and Bi's in Bi₂Se₃ by over half.", "We haven't compared a gradient at Pb with measurement, so the known error doesn't cover it.", "The remaining notes are on the crystal's structure and ground state.", "Without spin–orbit coupling, the gap in r²SCAN+rVV10 of a compound of Pb, Bi or Po can be far wider than the real one, as it is in PbTe and Bi₂Te₃.", "With spin–orbit coupling a gap in r²SCAN+rVV10 is usually too narrow, so it needn't be nearer the real one than the gap without."], "structure": {"cell": {"a": 14.809, "b": 4.554, "c": 8.471, "beta": 112.94}, "sites": [["K", "4i", 0.4703, 0, 0.2763], ["Pb", "4i", 0.2129, 0, 0.285], ["Te", "2a", 0, 0, 0], ["Se", "4i", 0.1446, 0, 0.5474]], "relaxed_in": "r²SCAN+rVV10", "starting_structure": "a calculated one from the Alexandria database"}, "values": {"sites": {"K": {"Vzz_1e21_V_per_m2": 2.01, "asymmetry": 0.55, "Vzz_axis": "at 88° to its shortest bond (to Te)", "isotope": "39K", "quadrupole_coupling_size_MHz": 2.93, "highest_NQR_line_MHz": 1.54}, "Pb": {"Vzz_1e21_V_per_m2": 23.8, "asymmetry": 0.48}, "Te": {"Vzz_1e21_V_per_m2": 30.3, "asymmetry": 0.11}, "Se": {"Vzz_1e21_V_per_m2": 7.71, "asymmetry": 0.09}}}, "ground_state": {"method": "r²SCAN+rVV10", "program": "dft", "energy_above_hull_meV_per_atom": 127, "magnetic_order": "none"}, "notes_on_the_results": {"notes": ["The remaining notes are on the crystal's structure and ground state.", "Another structure of this formula, one from our own calculations in space group Fdd2, lies 122 meV per atom below the crystal."]}, "run_times": {"this_property": ["r²SCAN+rVV10 single point with electric field gradients (7 atoms, 200 k-points): 17 s on 4 vCPUs (AMD EPYC)."]}}